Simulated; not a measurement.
{"formula": "Ba2InTeSe5", "space_group": "Cmc2_1", "property": "plasma frequency and Fermi velocity", "method": {"name": "r²SCAN+rVV10", "program": "The DFT code and BoltzTraP2 26.3.1", "known_error": "In our tests on 28 metals, its plasma frequencies missed the measured ones by 13% in the median and were mostly too high, most of all in the magnets Fe and FeSn, at 1.7 and 2.6 times the measured."}, "notes": ["BoltzTraP2 interpolated the bands from 204 irreducible k-points. The sums over the Fermi surface are at 300 K, without spin–orbit coupling. The plasma frequency is Drude's, unscreened. All electrons are taken to have one mean free path λ, which isn't calculated. Correlations that make electrons heavier are left out."], "caution": "Some of these results are doubtful; see the notes after them.", "values": {"plasma_frequency_eV": 1.76, "rms_fermi_velocity_1e5_m_per_s": 7.35, "resistivity_times_mean_free_path_1e-16_ohm_m2": 117, "lowest_plasma_frequency_eV": 0.05, "highest_plasma_frequency_eV": 3.04, "resistivity_times_mean_free_path_along_best_axis_1e-16_ohm_m2": 39.0, "resistivity_times_mean_free_path_along_worst_axis_1e-16_ohm_m2": null}, "structure": {"cell": {"a": 4.536, "b": 18.713, "c": 12.895}, "sites": [["Ba", "4a", 0, 0.106, 0], ["Ba", "4a", 0, 0.1345, 0.3819], ["In", "4a", 0, 0.4337, 0.2507], ["Te", "4a", 0, 0.221, 0.6563], ["Se", "4a", 0, 0.0502, 0.6415], ["Se", "4a", 0, 0.2811, 0.0465], ["Se", "4a", 0, 0.3122, 0.3482], ["Se", "4a", 0, 0.3571, 0.6895], ["Se", "4a", 0, 0.4877, 0.9148]], "relaxed_in": "r²SCAN+rVV10", "starting_structure": "a calculated one from the Alexandria database"}, "ground_state": {"method": "r²SCAN+rVV10", "program": "dft", "energy_above_hull_meV_per_atom": 45, "magnetic_order": "none"}, "notes_on_the_results": {"notes": ["The plasma frequency is 3.04 eV along a, 0.11 along c and 0.05 along b, with a root mean square of 1.76. On their own k-mesh, these sums have 0.067 states per eV and atom at the Fermi level.", "The resistivity times λ is 39.0 × 10⁻¹⁶ Ω m² along a, 28000 along c and over 100000 along b, with a harmonic mean of 117. A product of over 999 isn't given as a value, since it is only rough, and the k-mesh's noise can make it far too low.", "A plasma frequency under 0.2 eV may be mostly the k-mesh's noise.", "Its free electrons move almost only along one direction. Such a metal often opens a gap by a Peierls distortion, which needs a larger cell or less symmetry than the relaxation allows."]}, "run_times": {"this_property": ["r²SCAN+rVV10 single point with band energies, 5 runs (18 atoms, 120 k-points): from 33 s (bands at 34 k-points) to 5.1 min (bands at 320 k-points) on 16 vCPUs (Intel Xeon), summing to 11 min.", "BoltzTraP2, band interpolation and Boltzmann transport, 3 runs (18 atoms, 3 bands): from 2 s (34 irreducible k-points) to 2 s (204 irreducible k-points) on 4 vCPUs (AMD EPYC), summing to 6 s.", "Together these used 3.1 vCPU-hours."]}}